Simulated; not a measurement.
{"formula": "Ag2Ga2Se3S", "space_group": "C2", "property": "lattice thermal conductivity", "of": {"temperature_K": 600}, "method": {"name": "the phonons' Boltzmann equation with three-phonon, four-phonon and isotope scattering, and wave-like tunnelling between branches, on forces from r²SCAN", "program": "The DFT code, phono3py 4.13 and FourPhonon 1.3, with our own scripts for the force constants", "known_error": "In our tests near 300 K, some in PBEsol, crystals that were too anharmonic for this method or had imaginary modes came out at 0.3 to 4 times the measured value."}, "notes": ["Se and S are ordered here on sites with like surroundings, over which a real sample may mix them at random. The conductivity is the ordered model's. Scattering by disorder is left out, so the disordered alloy's may be several times lower, above all where it mixes unlike masses.", "An element's sites are numbered in the order in which the structure lists them.", "Wavevectors q are in the reciprocal axes of the conventional cell.", "The remaining notes are on the crystal's structure and ground state.", "r²SCAN puts Cu's and Ag's filled d levels too high, so such a compound's gap is typically 0.6 to 1.1 eV too narrow, and can close."], "caution": "Some of these results are doubtful; see the notes after them.", "structure": {"cell": {"a": 12.29, "b": 6.011, "c": 5.883, "beta": 118.43}, "sites": [["Ag", "4c", 0.1139, 0, 0.8276], ["Ga", "4c", 0.1246, 0.4961, 0.3764], ["Se", "2a", 0, 0.7206, 0], ["Se", "4c", 0.2429, 0.2359, 0.2699], ["S", "2b", 0, 0.3002, 0.5]], "relaxed_in": "r²SCAN", "starting_structure": "a calculated one from the Materials Project"}, "values": {"conductivity_W_per_m_K": null}, "ground_state": {"method": "r²SCAN", "program": "dft", "energy_above_hull_meV_per_atom": 2, "magnetic_order": "none"}, "notes_on_the_results": {"notes": ["The conductivity isn't settled, since in displacements as large as thermal motion's at 600 K the cubic forces are 31.4% of the harmonic ones, and we trust force constants of the lattice at rest only up to 30%. The fitted force constants give no imaginary phonon.", "Its phonons' widths are on average 13.0% of their frequencies, where we trust this perturbation theory only up to 8%. Without four-phonon scattering, whose calculated rates are unsure once they are so high, the mean width would be 7.0%. The solution itself came to 0.36 W/(m K), as a mean over directions. That and the figures below may be far off, and count as no values. In our tests, crystals that were too anharmonic mostly came out at 0.4 to 0.9 times their measured conductivities, but CuI at 4 times. The force constants were fitted to the forces in 178 randomly displaced supercells, with Born charges found by perturbation theory with r²SCAN.", "By direction, the solution came to 0.37 W/(m K) along a, 0.38 along b and 0.35 along c, and its principal values are 0.33, 0.38 and 0.38. The lowest lies 16° from the normal to a and b.", "The heat capacity is 1.71 MJ/(m³ K). In displacements as large as classical thermal motion's, the cubic forces are 31% of the harmonic ones. The strongest bonds set that figure, which says little of a loosely held atom. Over all the modes, most of which carry little heat, the phonons' widths are on average 13.0% of their frequencies, and would be 7.0% without four-phonon scattering. Four-phonon collisions make 48% of the scattering of those that carry the heat.", "Half of the heat is carried by phonons below 38 cm⁻¹, and nine tenths below 150, in a spectrum that reaches 360 and whose widest gap runs from 264 to 309. Half is carried by free paths of over 1.4 nm, in modes that hold 1.8% of the heat capacity. Half is carried by phonons that are faster than 1.4 km/s, and half by those that live longer than 1.2 ps. These medians follow whichever modes still carry the heat, so more scattering can raise them.", "By frequency, in steps of 25 cm⁻¹ from zero, the shares of the heat are 36, 26, 11, 10, 4, 2, 1, 2 and 3%, with 5% above 225. By branch, counted from the lowest at each wavevector, the first 6 carry 17, 28, 6, 8, 9 and 4%, and the other 18 together 30%.", "These are the 8 modes with the largest shares of the heat on this mesh of 1,430 wavevectors, each with its number of equivalent wavevectors, its frequency, speed and lifetime, and their joint share: branch 2 at q = (0, 1/11, 0), ×2, 11 cm⁻¹, 2.1 km/s, 22 ps, 3.2%; branch 2 at q = (0, 0, 1/13), ×2, 11 cm⁻¹, 2.1 km/s, 18 ps, 2.6%; branch 2 at q = (1/5, 0, −1/13), ×2, 14 cm⁻¹, 2.3 km/s, 14 ps, 2.5%; branch 2 at q = (0, 1/11, 1/13), ×4, 13 cm⁻¹, 2.1 km/s, 9.8 ps, 2.4%; branch 2 at q = (1/5, 1/11, −1/13), ×4, 13 cm⁻¹, 1.6 km/s, 13 ps, 1.9%; branch 2 at q = (1/5, 0, 0), ×2, 13 cm⁻¹, 1.9 km/s, 13 ps, 1.8%; branch 1 at q = (1/5, 1/11, −1/13), ×4, 12 cm⁻¹, 1.7 km/s, 9.2 ps, 1.6%; branch 1 at q = (1/5, 0, −1/13), ×2, 8 cm⁻¹, 1.4 km/s, 20 ps, 1.4%. The modes nearest Γ also stand for the longer waves that the mesh misses, so their shares, and those of the lowest frequencies, depend on the mesh. The four-phonon rates are sampled at random, so the lifetime and share of a mode that is scattered mostly that way can be far off.", "It would be 67% higher without four-phonon scattering, the same with one isotope of each element, and the same by relaxation times, which treat every collision as resisting the flow. Tunnelling between modes gives 54% of it, or 0.19 W/(m K), which is left out of the shares of the heat above. Our own correction for the longest sound waves, which phono3py's mesh samples poorly, gives 5% of the conductivity. In grains of 100 nm, whose walls scatter every phonon, it is 0.35 W/(m K), or 97% as much. Of the heat in those grains, tunnelling aside, half is carried below 41 cm⁻¹ and nine tenths below 160, and the lowest three branches carry 47%. With the bulk crystal's tunnelling, the conductivity within such a grain is 0.36 W/(m K) along a, 0.37 along b and 0.34 along c. Tunnelling isn't calculated again for the mean values without four-phonon scattering, with one isotope of each element and in grains, but is held at 0.19 W/(m K).", "By the fitted force constants, the lowest optical mode at Γ is 25 cm⁻¹, with 74% of its kinetic energy on Ag and 19% on Se (14% on Se2); and the lowest mode of the waves that double the cell, at q = (1, 0, 1/2), is 27 cm⁻¹, with 60% of its kinetic energy on Ag, 29% on Se (18% on Se2 and 11% on Se1) and 11% on Ga. Under 40 cm⁻¹ the fit can be off by tens of cm⁻¹, and can hide a weak instability.", "At 600 K its phonons are strongly damped. Heat then also shifts their frequencies, which is left out, and can change the value by a third or more.", "A separate calculation of its harmonic spectrum, by frozen waves, found no imaginary mode at its own wavevectors."]}, "run_times": {"this_property": ["Drawing of randomly displaced supercells: 1 s on 4 vCPUs (Intel Xeon).", "r²SCAN single point, 110 runs: from 10 s (24 atoms, 9 k-points) to 81 s (24 atoms, 12 k-points) on 4 vCPUs, summing to 44 min.", "r²SCAN single point, 72 runs: from 8 s (32 atoms, 12 k-points) to 1.8 min (40 atoms, 3×3×3 k-mesh) on 16 vCPUs, summing to 17 min.", "r²SCAN DFPT permittivity and Born charges with their ground state (8 atoms, 135 k-points, 594-point k-mesh for the density and further k-points of its own for the field's response): 3.6 min on 16 vCPUs (AMD EPYC).", "phono3py and FourPhonon, phonon Boltzmann transport with three-phonon scattering and randomly sampled four-phonon processes, after a fit of force constants to given forces (8 atoms, 1,430 three-phonon q-points): 5.4 min on 16 vCPUs (Intel Xeon).", "Together these used 10 vCPU-hours."]}}